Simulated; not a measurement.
{"formula": "Bi2ZnTiO6", "space_group": "Cm", "property": "electric field gradients and quadrupole couplings", "method": {"name": "r²SCAN+rVV10", "program": "our DFT code", "known_error": "In our tests on 74 crystals, 83 quadrupole couplings of various elements lay typically 10% from the measured ones, and within 25% four times in five, though small ones can be far off."}, "notes": ["The gradients are for atoms at rest. Vzz is the tensor's principal value of largest size. A coupling is the size of eQVzz/h, for the isotope's tabulated quadrupole moment Q (Stone, IAEA, INDC(NDS)-0833, 2021, and for Bi arXiv:2503.19488). A site's number counts its element's sites in the structure's order. The gradients are calculated with harder PAW data than usual, which can change the gradients at elements other than Bi by about a tenth.", "Spin–orbit coupling is left out, which can move the gradients at and beside Bi. In our tests it moved some heavy elements' by next to nothing, and Bi's in Bi₂Se₃ by over half.", "The remaining notes are on the crystal's structure and ground state.", "The gap in r²SCAN+rVV10 is typically 20 to 30% too narrow, by our tests.", "With spin–orbit coupling a gap in r²SCAN+rVV10 is usually too narrow, so it needn't be nearer the real one than the gap without."], "caution": "Some of these results are doubtful; see the notes after them.", "structure": {"cell": {"a": 5.399, "b": 5.348, "c": 9.383, "beta": 90.9}, "sites": [["Bi", "2a", 0, 0, 0], ["Bi", "2a", 0.0687, 0, 0.534], ["Zn", "2a", 0.4973, 0, 0.7973], ["Ti", "2a", 0.4981, 0, 0.3105], ["O", "2a", 0.4569, 0, 0.5896], ["O", "2a", 0.4983, 0, 0.1291], ["O", "4b", 0.229, 0.2408, 0.3674], ["O", "4b", 0.2452, 0.2496, 0.8741]], "relaxed_in": "r²SCAN+rVV10", "starting_structure": "a calculated one from the Materials Project"}, "values": {"sites": {"Bi1": {"Vzz_1e21_V_per_m2": -32.5, "asymmetry": 0.02, "Vzz_axis": "along c", "isotope": "209Bi", "quadrupole_coupling_size_MHz": 332, "highest_NQR_line_MHz": 55.3}, "Bi2": {"Vzz_1e21_V_per_m2": -60.0, "asymmetry": 0.26, "Vzz_axis": "at 35° to its shortest bond (to O)", "isotope": "209Bi", "quadrupole_coupling_size_MHz": 612, "highest_NQR_line_MHz": 101}, "Zn": {"Vzz_1e21_V_per_m2": 1.91, "asymmetry": 0.71, "isotope": "67Zn", "quadrupole_coupling_size_MHz": 5.63, "highest_NQR_line_MHz": 1.56}, "Ti": {"Vzz_1e21_V_per_m2": 0.87, "asymmetry": 0.84, "isotope": "49Ti", "quadrupole_coupling_size_MHz": 5.17, "highest_NQR_line_MHz": 1.02}, "O1": {"Vzz_1e21_V_per_m2": 3.96, "asymmetry": 0.13, "isotope": "17O", "quadrupole_coupling_size_MHz": 2.45, "highest_NQR_line_MHz": 0.734}, "O2": {"Vzz_1e21_V_per_m2": -2.33, "asymmetry": 0.04, "isotope": "17O", "quadrupole_coupling_size_MHz": 1.44, "highest_NQR_line_MHz": 0.433}, "O3": {"Vzz_1e21_V_per_m2": -3.41, "asymmetry": 0.83, "isotope": "17O", "quadrupole_coupling_size_MHz": 2.11, "highest_NQR_line_MHz": 0.574}, "O4": {"Vzz_1e21_V_per_m2": 3.14, "asymmetry": 0.97, "isotope": "17O", "quadrupole_coupling_size_MHz": 1.95, "highest_NQR_line_MHz": 0.518}}}, "ground_state": {"method": "r²SCAN+rVV10", "program": "our DFT code", "energy_above_hull_meV_per_atom": 41, "magnetic_order": "none"}, "notes_on_the_results": {"notes": ["By Löwdin's projections, Bi1's p orbital along the axis of Vzz holds 0.67 electrons, and the two across it 0.52 each on average; Bi2's p orbital along the axis of Vzz holds 0.66 electrons, and the two across it 0.52 each on average. These counts move charge from anions to cations, so they compare only between sites with like neighbours, and to about 0.03 electron. In our tests an imbalance of under 0.2 electron followed the gradient poorly.", "Where the asymmetry is near 1, Vzz's sign and axis say little.", "The remaining notes are on the crystal's structure and ground state.", "Only estimates put some other structures of this formula higher, so one may still be lower. They rest partly on a stored DFT result in VASP's r²SCAN+rVV10, shifted by a fit to the scale of our DFT code's r²SCAN+rVV10, and partly on structures that a learned potential relaxed, and DFT didn't."]}, "run_times": {"this_property": ["Our DFT code, r²SCAN+rVV10 single point with electric field gradients (10 atoms, 288 k-points, 800 eV cutoff): 77 s on 4 vCPUs (AMD EPYC).", "Our DFT code, r²SCAN+rVV10 single point (10 atoms, 288 k-points): 32 s on 4 vCPUs (AMD EPYC).", "Together these used 7.3 vCPU-minutes."]}}